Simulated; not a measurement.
{"material": "amorphous Si₁O₁.₄₅N₀.₃₆ on Si", "family": "amorphous insulators on silicon, germanium and other cubic channels", "design": {"channel": "Si", "host": "Si", "guest": null, "share": 0.3, "nitrogen": 0.2}, "what": "one periodic stack of amorphous Si₁O₁.₄₅N₀.₃₆ and Si(001), with two interfaces", "formula": "N20O80Si135", "method": "A stack is periodic, with two abrupt interfaces on Si(001), and has no native oxide, interlayer, hydrogen or fixed charge. The insulator has just enough extra anions to take the electrons of the faces' cut bonds. The insulator was melted and quenched between the faces by the learned potential PET-MAD, with every mass set to 25 u, under restraints that keep the channel whole, its back bonds free of anions, the anions apart and the film unpolarised. Then r²SCAN relaxed it for up to about eight steps at one k-point, with the channel's inner planes held, and lined up the two sides by the potentials at their atoms. The insulator's edges are medians over 6 cells of the glass alone, which PET-MAD quenched and r²SCAN relaxed. They are from PBE0 with 1/ε∞ of exact exchange, in one snapshot of PET-MAD's zero-point and 300 K vibrations. The channel's edges are HSE06's at r²SCAN's lattice, with the valence edge raised as spin–orbit coupling raises r²SCAN's. The code is our DFT code, but for the channel's lattice and spin–orbit shift and the glass's ε∞, which are VASP's.", "check_against_measurements": {"summary": "This method failed its check, against internal photoemission from one group on 12 channels and photoemission from seven groups on silicon. Between channels, a change in the insulator's conduction edge over the channel's valence edge was 0.68 eV off (root mean square), where 0.5 was allowed and predicting no change gives 0.70. A change of insulator was 0.69 eV off for electrons, against 0.64, and 0.87 for holes, against 0.92. Without silica, both were about twice as far off as predicting no change. Against internal photoemission, the conduction edges of insulators other than silica lay 0.5 eV too low on silicon, on average, and 0.5 eV too high on germanium. Barriers for holes were 0.7 eV too high on average, and Al₂O₃'s and HfO₂'s on silicon 0.9 to 2.3 eV too high. Nine of the alloy channels weren't compared, SiGe among them. The channel's gap, which the barrier for electrons subtracts, is unchecked, as are the density, the permittivity and the bonds.", "properties": {}}, "caveats": ["The potential feels no long-range field, and it sets where the ions near the interface end up, and so the interface's dipole. Melting eight pairs again in r²SCAN moved their mean barriers by up to 0.7 eV, and the standard errors leave that out.", "A stack has a gap if r²SCAN gives it over 0.3 eV at its one k-point. The others are averaged in, and the mean is unsound if they are the majority.", "By our own rule, a cell is partly crystallised if its cations' strongest Bragg peak is over half a perfect crystal's. Glassy ones have 0.15 to 0.4 of it, and some lie between.", "The hybrid's gaps of these glasses can miss those of real films by about 2 eV either way. Silica's is 9.9 eV against a measured 8.9 (Afanas'ev and Stesmans, 2000)."], "against_photoemission": "This very pair wasn't compared. In the check's SiO₂ on Si, the insulator's conduction edge over the channel's valence edge is 0.11 eV below the median of 3 series of measurements (whose values span 0.2 eV), and the barrier for holes is 1.13 eV above the median of 5 series of measurements (whose values span 0.5 eV). Nitrogen moves the valence edge, and this design may miss by another amount.", "this_stack": {"electron_barrier_ev": null, "hole_barrier_ev": null, "r2scan_gap_at_one_k_point_ev": 0.278}, "mean_of_all_stacks": {"electron_barrier_ev": null, "hole_barrier_ev": null, "percent_with_a_gap": 30.0}, "partly_crystallised": false, "strongest_bragg_peak_of_the_cations": 0.194, "mean_atom_of_the_channel_faces": {"bonds_to_insulator_anions": 1.938, "bonds_to_insulator_cations": 0.062, "bonds_along_the_face": 0.0, "share_with_under_four_bonds": 0.062}, "largest_force_left_ev_angstrom": 0.082, "quench_ps": 13.8, "structure_from_learned_potential": {"lattice_angstrom": [[10.88, 0.0, 0.0], [0.0, 10.88, 0.0], [0.0, 0.0, 32.151]], "sites_fractional": [["Si", 0.9941, 0.982, 0.412], ["Si", 0.229, 0.2592, 0.4195], ["Si", 0.0251, 0.5245, 0.4247], ["Si", 0.2343, 0.7287, 0.4146], ["Si", 0.5032, 0.0275, 0.4261], ["Si", 0.7416, 0.2002, 0.4287], ["Si", 0.5145, 0.5143, 0.4225], ["Si", 0.7224, 0.7299, 0.4201], ["Si", 0.1125, 0.3809, 0.3774], ["Si", 0.3612, 0.1257, 0.382], ["Si", 0.1255, 0.8645, 0.3742], ["Si", 0.3783, 0.6163, 0.3775], ["Si", 0.6314, 0.3612, 0.3878], ["Si", 0.866, 0.1146, 0.3771], ["Si", 0.6118, 0.8788, 0.3832], ["Si", 0.8732, 0.6231, 0.3828], ["Si", 0.9937, 0.2474, 0.3376], ["Si", 0.2507, 0.9999, 0.337], ["Si", 0.9916, 0.7427, 0.3367], ["Si", 0.2472, 0.4973, 0.3367], ["Si", 0.4983, 0.2492, 0.3412], ["Si", 0.7404, 0.991, 0.3373], ["Si", 0.4983, 0.7508, 0.338], ["Si", 0.7486, 0.4925, 0.3413], ["Si", 0.125, 0.125, 0.2961], ["Si", 0.375, 0.375, 0.2961], ["Si", 0.125, 0.625, 0.2961], ["Si", 0.375, 0.875, 0.2961], ["Si", 0.625, 0.125, 0.2961], ["Si", 0.875, 0.375, 0.2961], ["Si", 0.625, 0.625, 0.2961], ["Si", 0.875, 0.875, 0.2961], ["Si", 0.0, 0.0, 0.2538], ["Si", 0.25, 0.25, 0.2538], ["Si", 0.0, 0.5, 0.2538], ["Si", 0.25, 0.75, 0.2538], ["Si", 0.5, 0.0, 0.2538], ["Si", 0.75, 0.25, 0.2538], ["Si", 0.5, 0.5, 0.2538], ["Si", 0.75, 0.75, 0.2538], ["Si", 0.125, 0.375, 0.2115], ["Si", 0.375, 0.125, 0.2115], ["Si", 0.125, 0.875, 0.2115], ["Si", 0.375, 0.625, 0.2115], ["Si", 0.625, 0.375, 0.2115], ["Si", 0.875, 0.125, 0.2115], ["Si", 0.625, 0.875, 0.2115], ["Si", 0.875, 0.625, 0.2115], ["Si", 0.0, 0.25, 0.1692], ["Si", 0.25, 0.0, 0.1692], ["Si", 0.0, 0.75, 0.1692], ["Si", 0.25, 0.5, 0.1692], ["Si", 0.5, 0.25, 0.1692], ["Si", 0.75, 0.0, 0.1692], ["Si", 0.5, 0.75, 0.1692], ["Si", 0.75, 0.5, 0.1692], ["Si", 0.125, 0.125, 0.1269], ["Si", 0.375, 0.375, 0.1269], ["Si", 0.125, 0.625, 0.1269], ["Si", 0.375, 0.875, 0.1269], ["Si", 0.625, 0.125, 0.1269], ["Si", 0.875, 0.375, 0.1269], ["Si", 0.625, 0.625, 0.1269], ["Si", 0.875, 0.875, 0.1269], ["Si", 0.001, 0.0039, 0.0852], ["Si", 0.2613, 0.2451, 0.0839], ["Si", 0.9967, 0.5104, 0.0839], ["Si", 0.2446, 0.7551, 0.0842], ["Si", 0.4966, 0.9992, 0.0823], ["Si", 0.7526, 0.2507, 0.0859], ["Si", 0.5156, 0.4864, 0.0835], ["Si", 0.7506, 0.7465, 0.0811], ["Si", 0.1314, 0.3816, 0.0493], ["Si", 0.3889, 0.1291, 0.0345], ["Si", 0.1277, 0.8954, 0.0396], ["Si", 0.3744, 0.6127, 0.0511], ["Si", 0.661, 0.3716, 0.0354], ["Si", 0.882, 0.1373, 0.0442], ["Si", 0.6211, 0.8733, 0.0395], ["Si", 0.8893, 0.638, 0.034], ["Si", 0.0111, 0.2758, 0.0039], ["Si", 0.207, 0.0567, 0.9956], ["Si", 0.9868, 0.8073, 0.9933], ["Si", 0.2638, 0.4842, 0.0047], ["Si", 0.5744, 0.2092, 0.995], ["Si", 0.7665, 0.0005, 0.0043], ["Si", 0.47, 0.7424, 0.0062], ["Si", 0.8183, 0.4802, 0.9879], ["O", 0.5621, 0.7665, 0.7951], ["Si", 0.6823, 0.0916, 0.9198], ["O", 0.3891, 0.0498, 0.5909], ["Si", 0.2598, 0.3042, 0.7781], ["O", 0.7387, 0.8324, 0.5445], ["O", 0.4312, 0.9888, 0.4698], ["N", 0.7085, 0.2373, 0.8082], ["O", 0.7133, 0.5305, 0.6782], ["O", 0.1208, 0.1345, 0.6702], ["O", 0.9414, 0.0484, 0.6361], ["O", 0.4148, 0.4372, 0.9095], ["Si", 0.3326, 0.6735, 0.9501], ["Si", 0.3753, 0.4612, 0.5632], ["O", 0.7182, 0.2898, 0.6848], ["O", 0.3199, 0.6858, 0.7515], ["O", 0.7848, 0.9849, 0.9116], ["O", 0.3573, 0.3749, 0.9877], ["O", 0.7848, 0.8978, 0.6192], ["O", 0.726, 0.585, 0.8179], ["N", 0.2907, 0.855, 0.5347], ["Si", 0.2989, 0.8248, 0.7331], ["Si", 0.4488, 0.8114, 0.6521], ["Si", 0.0931, 0.6602, 0.6272], ["Si", 0.6114, 0.2762, 0.8502], ["O", 0.3839, 0.6184, 0.5444], ["O", 0.9141, 0.7957, 0.8845], ["O", 0.6484, 0.6229, 0.5216], ["O", 0.5723, 0.6018, 0.8876], ["Si", 0.6615, 0.1376, 0.7719], ["Si", 0.2377, 0.1043, 0.9088], ["O", 0.3312, 0.7848, 0.9856], ["O", 0.82, 0.0534, 0.5475], ["Si", 0.7794, 0.8449, 0.8957], ["O", 0.1316, 0.6293, 0.4289], ["O", 0.9974, 0.4624, 0.5576], ["N", 0.4616, 0.5195, 0.4741], ["Si", 0.0898, 0.2832, 0.8612], ["Si", 0.0378, 0.797, 0.7066], ["Si", 0.6442, 0.3658, 0.5694], ["Si", 0.2884, 0.6991, 0.8585], ["O", 0.4855, 0.1981, 0.8549], ["O", 0.9474, 0.271, 0.8453], ["O", 0.3228, 0.0317, 0.8761], ["O", 0.9608, 0.6848, 0.728], ["O", 0.99, 0.585, 0.9149], ["N", 0.843, 0.1947, 0.4696], ["O", 0.5472, 0.169, 0.6436], ["Si", 0.8359, 0.1884, 0.5258], ["Si", 0.7638, 0.7204, 0.5141], ["Si", 0.5052, 0.6317, 0.5076], ["Si", 0.0096, 0.5583, 0.5185], ["O", 0.1742, 0.2696, 0.737], ["Si", 0.4508, 0.8626, 0.803], ["O", 0.7028, 0.7273, 0.7179], ["O", 0.8678, 0.0439, 0.8333], ["O", 0.1367, 0.7182, 0.867], ["O", 0.725, 0.533, 0.9517], ["Si", 0.623, 0.6318, 0.9329], ["O", 0.3296, 0.4311, 0.7635], ["N", 0.2103, 0.555, 0.9588], ["Si", 0.6346, 0.1651, 0.6854], ["Si", 0.0009, 0.1616, 0.4757], ["O", 0.8783, 0.404, 0.6318], ["O", 0.3322, 0.8124, 0.8278], ["O", 0.6189, 0.1161, 0.4392], ["O", 0.5511, 0.0279, 0.9071], ["N", 0.7408, 0.2947, 0.5425], ["N", 0.1624, 0.9652, 0.6015], ["O", 0.1079, 0.171, 0.9854], ["O", 0.1015, 0.7582, 0.6632], ["N", 0.6843, 0.1062, 0.9733], ["Si", 0.3717, 0.8645, 0.4889], ["O", 0.8939, 0.6524, 0.5207], ["Si", 0.5168, 0.045, 0.6171], ["O", 0.1167, 0.2221, 0.4523], ["O", 0.5383, 0.6947, 0.6591], ["O", 0.7011, 0.7605, 0.927], ["O", 0.9533, 0.6365, 0.6098], ["O", 0.3393, 0.8166, 0.6849], ["Si", 0.3987, 0.3295, 0.9418], ["O", 0.5192, 0.4244, 0.5529], ["O", 0.1891, 0.6999, 0.5914], ["O", 0.3544, 0.1855, 0.7796], ["Si", 0.4647, 0.0564, 0.8675], ["N", 0.8251, 0.7986, 0.7861], ["O", 0.5584, 0.4106, 0.8446], ["O", 0.6233, 0.6201, 0.4269], ["N", 0.1161, 0.5034, 0.6348], ["O", 0.2801, 0.8074, 0.4544], ["O", 0.3852, 0.8167, 0.6065], ["O", 0.1777, 0.3103, 0.8202], ["O", 0.5142, 0.5587, 0.7264], ["Si", 0.0724, 0.4785, 0.9359], ["O", 0.1197, 0.1507, 0.8825], ["O", 0.2215, 0.0105, 0.9474], ["O", 0.0564, 0.7863, 0.9485], ["Si", 0.2253, 0.2093, 0.6946], ["Si", 0.3662, 0.5509, 0.7358], ["Si", 0.7922, 0.9382, 0.807], ["Si", 0.2568, 0.4543, 0.6509], ["N", 0.5558, 0.1569, 0.7325], ["O", 0.1512, 0.8564, 0.7327], ["O", 0.734, 0.0566, 0.6788], ["N", 0.2869, 0.3924, 0.529], ["O", 0.7652, 0.7725, 0.4666], ["N", 0.3514, 0.5701, 0.8427], ["N", 0.7201, 0.2074, 0.8845], ["O", 0.6135, 0.0188, 0.5802], ["Si", 0.7007, 0.7209, 0.8109], ["Si", 0.8383, 0.9665, 0.661], ["O", 0.5305, 0.2634, 0.9495], ["N", 0.4944, 0.6478, 0.9634], ["N", 0.343, 0.3425, 0.4387], ["O", 0.3057, 0.2263, 0.9253], ["O", 0.3012, 0.5352, 0.6898], ["Si", 0.8355, 0.7726, 0.7348], ["Si", 0.9794, 0.486, 0.6079], ["O", 0.0189, 0.0155, 0.4605], ["O", 0.3317, 0.7378, 0.9059], ["N", 0.3928, 0.9321, 0.7574], ["O", 0.1409, 0.6368, 0.5175], ["O", 0.3514, 0.4745, 0.6115], ["O", 0.8715, 0.9047, 0.9848], ["Si", 0.3532, 0.4084, 0.4837], ["Si", 0.4107, 0.0888, 0.7451], ["Si", 0.3012, 0.9279, 0.585], ["O", 0.6462, 0.3997, 0.6169], ["O", 0.5245, 0.9395, 0.6528], ["Si", 0.0864, 0.0437, 0.6336], ["O", 0.999, 0.4869, 0.4736], ["Si", 0.8253, 0.1859, 0.8439], ["O", 0.333, 0.1097, 0.7024], ["Si", 0.7443, 0.4053, 0.655], ["Si", 0.6139, 0.6267, 0.6969], ["Si", 0.0318, 0.7237, 0.9025], ["O", 0.1088, 0.3865, 0.8975], ["Si", 0.7446, 0.9518, 0.574], ["O", 0.2699, 0.3108, 0.6614], ["Si", 0.244, 0.7062, 0.5457], ["O", 0.5078, 0.9804, 0.8273], ["N", 0.9029, 0.8811, 0.6996], ["N", 0.7162, 0.0024, 0.7686], ["Si", 0.4676, 0.5097, 0.8678], ["N", 0.962, 0.4011, 0.9698], ["O", 0.7168, 0.8527, 0.8479], ["O", 0.991, 0.1927, 0.5249], ["O", 0.4884, 0.7704, 0.4915]]}, "structure_after_r2scan": {"lattice_angstrom": [[10.88, 0.0, 0.0], [0.0, 10.88, 0.0], [0.0, 0.0, 32.151]], "sites_fractional": [["Si", 0.9997, 0.987, 0.4121], ["Si", 0.2249, 0.2543, 0.4201], ["Si", 0.0244, 0.525, 0.4255], ["Si", 0.2343, 0.7261, 0.4159], ["Si", 0.5029, 0.0269, 0.4274], ["Si", 0.7394, 0.1993, 0.4302], ["Si", 0.5148, 0.5143, 0.4236], ["Si", 0.7207, 0.7291, 0.4224], ["Si", 0.1121, 0.3812, 0.3786], ["Si", 0.3599, 0.1233, 0.383], ["Si", 0.128, 0.8636, 0.3749], ["Si", 0.3784, 0.615, 0.3785], ["Si", 0.6295, 0.3602, 0.3891], ["Si", 0.8654, 0.1169, 0.3777], ["Si", 0.6114, 0.8782, 0.3847], ["Si", 0.8714, 0.6234, 0.3841], ["Si", 0.9954, 0.2483, 0.3377], ["Si", 0.2516, 1.0, 0.3368], ["Si", 0.991, 0.7423, 0.3373], ["Si", 0.2466, 0.497, 0.3371], ["Si", 0.4974, 0.248, 0.3416], ["Si", 0.7404, 0.99, 0.3377], ["Si", 0.498, 0.7502, 0.3386], ["Si", 0.7472, 0.4919, 0.3417], ["Si", 0.125, 0.125, 0.2961], ["Si", 0.375, 0.375, 0.2961], ["Si", 0.125, 0.625, 0.2961], ["Si", 0.375, 0.875, 0.2961], ["Si", 0.625, 0.125, 0.2961], ["Si", 0.875, 0.375, 0.2961], ["Si", 0.625, 0.625, 0.2961], ["Si", 0.875, 0.875, 0.2961], ["Si", 0.0, 0.0, 0.2538], ["Si", 0.25, 0.25, 0.2538], ["Si", 0.0, 0.5, 0.2538], ["Si", 0.25, 0.75, 0.2538], ["Si", 0.5, 0.0, 0.2538], ["Si", 0.75, 0.25, 0.2538], ["Si", 0.5, 0.5, 0.2538], ["Si", 0.75, 0.75, 0.2538], ["Si", 0.125, 0.375, 0.2115], ["Si", 0.375, 0.125, 0.2115], ["Si", 0.125, 0.875, 0.2115], ["Si", 0.375, 0.625, 0.2115], ["Si", 0.625, 0.375, 0.2115], ["Si", 0.875, 0.125, 0.2115], ["Si", 0.625, 0.875, 0.2115], ["Si", 0.875, 0.625, 0.2115], ["Si", 0.0, 0.25, 0.1692], ["Si", 0.25, 0.0, 0.1692], ["Si", 0.0, 0.75, 0.1692], ["Si", 0.25, 0.5, 0.1692], ["Si", 0.5, 0.25, 0.1692], ["Si", 0.75, 0.0, 0.1692], ["Si", 0.5, 0.75, 0.1692], ["Si", 0.75, 0.5, 0.1692], ["Si", 0.125, 0.125, 0.1269], ["Si", 0.375, 0.375, 0.1269], ["Si", 0.125, 0.625, 0.1269], ["Si", 0.375, 0.875, 0.1269], ["Si", 0.625, 0.125, 0.1269], ["Si", 0.875, 0.375, 0.1269], ["Si", 0.625, 0.625, 0.1269], ["Si", 0.875, 0.875, 0.1269], ["Si", 0.0013, 0.0038, 0.0855], ["Si", 0.2612, 0.2457, 0.0844], ["Si", 0.9955, 0.5119, 0.0847], ["Si", 0.2446, 0.7548, 0.085], ["Si", 0.4957, 0.9998, 0.0827], ["Si", 0.7518, 0.2515, 0.0863], ["Si", 0.5154, 0.4865, 0.084], ["Si", 0.7496, 0.747, 0.0816], ["Si", 0.1317, 0.3842, 0.0508], ["Si", 0.3885, 0.1306, 0.0349], ["Si", 0.1296, 0.8947, 0.0403], ["Si", 0.3739, 0.6133, 0.052], ["Si", 0.6595, 0.3734, 0.0359], ["Si", 0.8819, 0.1386, 0.0454], ["Si", 0.6201, 0.874, 0.0403], ["Si", 0.8883, 0.6396, 0.035], ["Si", 0.0108, 0.2776, 0.0061], ["Si", 0.2072, 0.0577, 0.9973], ["Si", 0.985, 0.809, 0.9953], ["Si", 0.2638, 0.4858, 0.0059], ["Si", 0.573, 0.2113, 0.9962], ["Si", 0.7651, 0.0026, 0.0062], ["Si", 0.4687, 0.7436, 0.0074], ["Si", 0.8169, 0.4834, 0.9894], ["O", 0.5603, 0.7675, 0.7975], ["Si", 0.6808, 0.0947, 0.9212], ["O", 0.3872, 0.0513, 0.5913], ["Si", 0.2605, 0.3037, 0.779], ["O", 0.7358, 0.8176, 0.5486], ["O", 0.4314, 0.9858, 0.471], ["N", 0.707, 0.2412, 0.8091], ["O", 0.7169, 0.5353, 0.6808], ["O", 0.1173, 0.1262, 0.6728], ["O", 0.9412, 0.0468, 0.6353], ["O", 0.4116, 0.4387, 0.9107], ["Si", 0.3312, 0.6757, 0.951], ["Si", 0.3729, 0.4543, 0.5636], ["O", 0.7131, 0.2964, 0.6834], ["O", 0.3184, 0.6857, 0.7517], ["O", 0.7829, 0.987, 0.9138], ["O", 0.3571, 0.3769, 0.9891], ["O", 0.7808, 0.8963, 0.6217], ["O", 0.7291, 0.5936, 0.8245], ["N", 0.2928, 0.8517, 0.5358], ["Si", 0.2987, 0.8254, 0.7334], ["Si", 0.4509, 0.8154, 0.6532], ["Si", 0.0949, 0.6603, 0.6277], ["Si", 0.6097, 0.2793, 0.851], ["O", 0.3858, 0.6136, 0.5461], ["O", 0.9108, 0.7979, 0.8863], ["O", 0.6454, 0.6131, 0.5231], ["O", 0.5665, 0.6036, 0.8892], ["Si", 0.6614, 0.1445, 0.7715], ["Si", 0.236, 0.1062, 0.9102], ["O", 0.33, 0.7866, 0.9872], ["O", 0.8182, 0.0404, 0.5478], ["Si", 0.7763, 0.8479, 0.8971], ["O", 0.1323, 0.6279, 0.4317], ["O", 0.9983, 0.4572, 0.5588], ["N", 0.4565, 0.5159, 0.4749], ["Si", 0.089, 0.2857, 0.8623], ["Si", 0.0366, 0.7991, 0.7074], ["Si", 0.6434, 0.3609, 0.5713], ["Si", 0.2851, 0.7011, 0.8596], ["O", 0.4844, 0.2004, 0.8559], ["O", 0.9464, 0.2738, 0.8466], ["O", 0.3216, 0.0345, 0.8776], ["O", 0.9594, 0.6904, 0.7305], ["O", 0.9867, 0.5871, 0.9172], ["N", 0.8386, 0.1914, 0.4721], ["O", 0.5496, 0.172, 0.6414], ["Si", 0.8343, 0.178, 0.5278], ["Si", 0.7611, 0.711, 0.5159], ["Si", 0.5036, 0.6271, 0.5081], ["Si", 0.0091, 0.5529, 0.5194], ["O", 0.1734, 0.2662, 0.7386], ["Si", 0.4488, 0.8642, 0.8042], ["O", 0.7012, 0.7299, 0.7214], ["O", 0.866, 0.0476, 0.8347], ["O", 0.134, 0.7205, 0.8691], ["O", 0.7234, 0.5355, 0.9531], ["Si", 0.6207, 0.6331, 0.9339], ["O", 0.3288, 0.4317, 0.7645], ["N", 0.2083, 0.5576, 0.9609], ["Si", 0.6338, 0.1693, 0.6841], ["Si", 0.9961, 0.1559, 0.4767], ["O", 0.8808, 0.4073, 0.6339], ["O", 0.3295, 0.8142, 0.8288], ["O", 0.617, 0.116, 0.4419], ["O", 0.5489, 0.0322, 0.9087], ["N", 0.7452, 0.2809, 0.55], ["N", 0.1642, 0.9603, 0.6031], ["O", 0.1082, 0.1724, 0.9887], ["O", 0.099, 0.7574, 0.6642], ["N", 0.6821, 0.1075, 0.9751], ["Si", 0.3731, 0.8609, 0.4898], ["O", 0.8905, 0.6427, 0.5226], ["Si", 0.5157, 0.045, 0.6168], ["O", 0.1117, 0.2144, 0.4526], ["O", 0.5419, 0.7005, 0.6611], ["O", 0.6981, 0.7625, 0.9282], ["O", 0.9559, 0.6371, 0.6097], ["O", 0.3393, 0.8175, 0.6853], ["Si", 0.3977, 0.3311, 0.9429], ["O", 0.5129, 0.4029, 0.5542], ["O", 0.1964, 0.6986, 0.5936], ["O", 0.3571, 0.1862, 0.7801], ["Si", 0.4635, 0.0589, 0.8686], ["N", 0.8227, 0.8046, 0.7879], ["O", 0.5556, 0.4132, 0.8459], ["O", 0.6229, 0.6188, 0.4311], ["N", 0.1162, 0.5043, 0.6363], ["O", 0.2804, 0.8006, 0.4565], ["O", 0.3908, 0.8191, 0.6073], ["O", 0.1794, 0.3095, 0.8216], ["O", 0.5147, 0.5608, 0.7277], ["Si", 0.0704, 0.4808, 0.9375], ["O", 0.1175, 0.1539, 0.8845], ["O", 0.2182, 0.0124, 0.9488], ["O", 0.0529, 0.7878, 0.9503], ["Si", 0.2217, 0.2059, 0.6957], ["Si", 0.3662, 0.5507, 0.7362], ["Si", 0.7886, 0.9432, 0.8086], ["Si", 0.2562, 0.4516, 0.6513], ["N", 0.5559, 0.1601, 0.7317], ["O", 0.151, 0.8576, 0.7334], ["O", 0.7368, 0.0636, 0.6795], ["N", 0.2795, 0.3931, 0.5296], ["O", 0.764, 0.7695, 0.4693], ["N", 0.346, 0.5712, 0.8442], ["N", 0.7185, 0.2102, 0.8856], ["O", 0.6103, 0.0087, 0.5805], ["Si", 0.7, 0.7261, 0.8133], ["Si", 0.8378, 0.9694, 0.6617], ["O", 0.5302, 0.2668, 0.9508], ["N", 0.4927, 0.6491, 0.9648], ["N", 0.3393, 0.3317, 0.4414], ["O", 0.3041, 0.2267, 0.9279], ["O", 0.3036, 0.5314, 0.6901], ["Si", 0.8344, 0.7784, 0.7365], ["Si", 0.9811, 0.4863, 0.6084], ["O", 0.0118, 0.0084, 0.4617], ["O", 0.3298, 0.7407, 0.907], ["N", 0.3924, 0.9327, 0.7583], ["O", 0.138, 0.6349, 0.5203], ["O", 0.3519, 0.4679, 0.6122], ["O", 0.8695, 0.9056, 0.9873], ["Si", 0.3467, 0.4053, 0.4845], ["Si", 0.4121, 0.0894, 0.7452], ["Si", 0.303, 0.9266, 0.5854], ["O", 0.6506, 0.422, 0.6158], ["O", 0.5217, 0.9465, 0.655], ["Si", 0.0865, 0.0425, 0.6337], ["O", 0.9994, 0.4831, 0.4744], ["Si", 0.8235, 0.1896, 0.8448], ["O", 0.3322, 0.1095, 0.703], ["Si", 0.7446, 0.4137, 0.655], ["Si", 0.6152, 0.6301, 0.6986], ["Si", 0.0282, 0.7254, 0.9042], ["O", 0.106, 0.3885, 0.899], ["Si", 0.7419, 0.9421, 0.5752], ["O", 0.2614, 0.3078, 0.6622], ["Si", 0.2448, 0.7031, 0.5469], ["O", 0.5058, 0.9807, 0.8291], ["N", 0.9022, 0.8854, 0.7009], ["N", 0.7118, 0.0075, 0.7704], ["Si", 0.4632, 0.5115, 0.8687], ["N", 0.9603, 0.4027, 0.9726], ["O", 0.7138, 0.8588, 0.8496], ["O", 0.9894, 0.1813, 0.5265], ["O", 0.4898, 0.767, 0.4932]]}, "definitions": "The barrier for holes is the channel's valence edge less the insulator's, and that for electrons is the insulator's conduction edge less the channel's. By our own rule, the glass's valence edge passes over one filled level for every 20 anions, which in oxides usually puts it 0.2 to 0.7 eV under the highest, and with nitrogen can put it further. Its conduction edge passes over up to as many empty levels that are spread over fewer than ten atoms.", "notes_on_the_results": {"why_null": "Most of this design's stacks have no gap, so charge can cross their interfaces and pin the line-up. The mean barriers are left null, as are those of each stack with no gap."}, "run_times": ["r²SCAN and HSE06 on the channel's crystal in our DFT code (8 atoms): 26 s on 16 vCPUs (Intel Xeon).", "melt, quench and vibrations of the glass with PET-MAD, 6 runs (121 atoms): 1,526 to 1,768 s each on 4 vCPUs (Intel Xeon).", "r²SCAN relaxation of the glass in our DFT code, 6 runs (121 atoms): 119 to 493 s each on 16 vCPUs (AMD EPYC, Intel Xeon).", "levels of the glass in our DFT code, once with HSE06 and twice with dielectric-dependent PBE0, 6 runs (121 atoms): 172 to 542 s each on 16 vCPUs (AMD EPYC, Intel Xeon).", "melt and quench of the insulator on the channel with PET-MAD, 10 runs (235 atoms): 713 to 1,430 s each on 16 vCPUs (AMD EPYC, Intel Xeon).", "r²SCAN relaxation of the stack in our DFT code, 10 runs (235 atoms): 119 to 239 s each on 16 vCPUs (AMD EPYC, Intel Xeon)."]}